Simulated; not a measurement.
{"formula": "AgBiSCl2", "space_group": "Cmcm", "property": "point defect", "of": {"defect": "Ag vacancy"}, "method": {"name": "r²SCAN supercell at one k-point, searched from several starting structures in PBEsol, corrected for its size, and set against HSE06's band edges", "program": "VASP 6.6.1, with our DFT code for the band edges and the permittivity, and pydefect 0.10.1 for the correction"}, "notes": ["The band edges are HSE06's, by our DFT code, 2.0 eV apart. Aligned by the mean electrostatic potential, HSE06's valence-band top lies 0.55 eV below r²SCAN's, and its conduction-band bottom 0.13 eV above r²SCAN's, whose gap is 1.28 eV with the supercell's settings. These values leave out spin–orbit coupling, which narrows the ground state's gap by 0.39 eV. Unless it is said below, a deep level stays put while those edges move, so its depth changes by that edge's shift.", "The remaining notes are on the crystal's structure and ground state.", "r²SCAN puts Cu's and Ag's filled d levels too high, so such a compound's gap is typically 1 to 2 eV too narrow, and can close.", "With spin–orbit coupling a gap in r²SCAN is usually too narrow, so it needn't be nearer the real one than the gap without."], "caution": "Some of these results are doubtful; see the notes after them.", "values": {"stable_charges": null, "transition_levels": null, "formation_energy_with_fermi_level_at_valence_band_top_eV": null, "formation_energy_with_fermi_level_in_mid_gap_eV": null}, "structure": {"cell": {"a": 4.022, "b": 13.846, "c": 8.741}, "sites": [["Ag", "4a", 0, 0, 0], ["Bi", "4c", 0, 0.2911, 0.25], ["S", "4c", 0, 0.9186, 0.25], ["Cl", "8f", 0, 0.3427, 0.5614]], "relaxed_in": "r²SCAN", "starting_structure": "a measured one from the Crystallography Open Database"}, "ground_state": {"method": "r²SCAN", "program": "our DFT code", "energy_above_hull_meV_per_atom": 0, "magnetic_order": "none"}, "notes_on_the_results": {"notes": ["Charges from +1 to −1 were calculated, in a supercell of 50 atoms whose images lie 11.3 Å apart. There, at one mean-value k-point, away from Γ, VASP relaxed six defect structures with PBEsol, and then, with r²SCAN, the best at each charge that the defect held. A relaxation stops, often at its first step in the second functional, once it is predicted to gain under 4 meV more in the first or 8 meV in the second, and that gain is counted. One that runs out of steps may have up to 50 meV left. The size correction (after Kumagai and Oba) uses a static permittivity taken as 14 to 166 by axis. In our DFT code's perturbation theory with r²SCAN a polar vibration is too near zero in frequency to fix the permittivity, and that vibration is taken as real and very soft.", "The defect's levels aren't settled, since at a charge of +1 the whole cell rearranged. Started from the same rearrangement, the perfect supercell gains nothing that matters in PBEsol, so the rearrangement is the defect's own, and reaches too far for this cell.", "The study goes on without counting those runs of the defect, so none of the numbers below is settled. That leaves no calculated state at a charge of +1, though one there may be stable. It may lie far lower, so any formation energy below may be far too high, and any charge beyond those that were calculated is a guess. As the Fermi level rises through the gap, the defect's charge goes from 0 to −1. (0/−1) lies 0.23 eV above the valence-band top and 1.73 eV below the conduction-band bottom: its hole traps itself on a single Ag (one with 4 Cl and 2 S neighbours), though it is at the point of spreading. That comes from the closed shell's own orbital, counted from the band edge, which avoids the self-interaction that spreads such a carrier. This level moves with that edge, so HSE06's shift is no part of its depth. In our tests a carrier that spreads this far over its neighbours came out 0.2 to 0.3 eV too deep in a cell of the usual size. So this acceptor may really be shallow.", "At a charge of −1, its 2 nearest S (at first 2.46 Å away) move about 0.1 Å inwards. At a charge of 0 the defect has the trapped hole. 31% of its orbital is on one Ag, with 20% in all on two more Ag and 16% in all on two S, up to 4.5 Å away. The first Ag's 2 bonds to S, of 2.46 Å, hardly change, and its 4 bonds to Cl, of 3.01 Å, shorten by between 0.14 and 0.20 Å.", "Formation energy, not settled: 0.15 eV with the Fermi level in mid-gap (0.91 eV at the valence-band top and −0.83 eV at the conduction-band bottom), under the conditions of growth that favour the defect most, with a chemical potential, counted from the element at 0 K, of −0.26 eV for Ag, in equilibrium with Cl₂ gas at 1000 K and 1 bar and solid BiSCl from the Materials Project. Under the conditions that favour it least, it costs 0.26 eV more. Where the energy is below zero, the defect would form until it had moved the Fermi level.", "At a charge of 0 the defect can capture an electron from the conduction-band bottom, which frees 1.73 eV. Its luminescence isn't settled, since its levels aren't, so these numbers are only for information. The atoms then move, by 4.1 amu^½ Å in mass-weighted distance, and give 0.40 eV to phonons, so the emission peaks at 1.33 eV. Of that relaxation, 0.19 eV is the correction for the cell's size, mostly for the ions' polarisation beyond it. The motion and its forces are only those within the cell. By the forces that set off that motion, the phonons' mean energy is 19 meV, and so the Huang–Rhys factor is 21. That makes the band 0.21 eV wide at half its height in the cold, and 0.35 eV at 300 K. The two states' parabolas cross 1.1 eV up, which is the classical barrier to capture without light. Any error in HSE06's gap passes into these energies.", "At a charge of +1 at least one starting structure didn't settle, or rearranged the whole cell, and is left out.", "These further numbers aren't settled. A state at a charge of +1 isn't counted, since the whole cell rearranged. If it is counted, then by r²SCAN's own states, at +1 and −1, without the trapped one, the uncounted state at a charge of +1 misses being stable by 0.71 eV."], "on_the_method": {"known_error": "This sort of defect wasn't checked systematically, but donors' levels deeper than 0.1 eV were 0.4 eV from measured ones on average, and anion vacancies' 0.6 eV; formation energies were 0.5 eV off for Schottky and Frenkel pairs, nearly all in halides, and a like calculation of neutral oxygen vacancies was 0.8 eV off."}}, "run_times": {"this_property": ["Our DFT code, r²SCAN single point, 2 runs (10 atoms): 8 s (40 k-points) and 18 s (162 k-points) on 4 vCPUs (AMD EPYC).", "Our DFT code, HSE06 single point with band energies (10 atoms, 81 k-points, bands at 2 k-points): 68 s on 16 vCPUs (AMD EPYC).", "Our DFT code, r²SCAN single point with band energies (10 atoms, 96 k-points, bands at 4 k-points): 12 s on 4 vCPUs (Intel Xeon).", "Our DFT code, r²SCAN DFPT Γ-point phonons, permittivity and Born charges with their ground state (10 atoms, 120 k-points, further k-points of its own for the field's response): 61 s on 16 vCPUs (AMD EPYC).", "Our DFT code, r²SCAN DFPT Γ-point phonons with their ground state (10 atoms, 400 k-points): 73 s on 16 vCPUs (AMD EPYC).", "pydefect, finite-size charge corrections, 9 runs: 2 to 4 s each on 4 vCPUs (AMD EPYC), summing to 23 s.", "Its runs, timed or not, include those on the perfect crystal, and any on an element, but not those behind its hull of competing phases."]}}